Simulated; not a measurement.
{"formula": "Cu[B(OH)4]Cl", "space_group": "P4/n", "property": "electric field gradients and quadrupole couplings", "method": {"name": "r²SCAN+U (U = 3 eV on Cu)", "program": "dft", "known_error": "In our tests on 74 crystals, none a known magnet or with a U, 83 quadrupole couplings lay typically 10% from the measured ones, but small ones can be far off, and in four salts with nearly degenerate d orbitals Fe's Mössbauer splittings were mostly 1.6 to 3 times too large."}, "notes": ["The gradients are for atoms at rest. Vzz is the tensor's principal value of largest size. A coupling is the size of eQVzz/h, for the isotope's tabulated quadrupole moment Q (Stone, IAEA, INDC(NDS)-0833, 2021).", "The gradients are those of the magnetic state, whose order, uneven filling of the orbitals or slight distortion can give a site a gradient or an asymmetry that the structure's symmetry forbids. Where it makes a site's atoms differ, the largest is given. An NQR line leaves out the hyperfine field of that order, which would split it.", "Our tests had no ²H. Where water or a CH₃, NH₃ or NH₄ group turns, a measured coupling is an average, and can be far smaller.", "The remaining notes are on the crystal's structure and ground state.", "In our tests on ten oxides and oxychlorides of divalent Cu, the gap in r²SCAN with a U missed measured ones by 0.4 eV on average, and was from 1.0 too narrow to 0.4 too wide.", "r²SCAN+U can choose the wrong magnetic order, or give one to a crystal that really has none."], "caution": "The crystal's structure or ground state is in some doubt; see the notes after the results.", "values": {"sites": {"Cu": {"Vzz_1e21_V_per_m2": -18.2, "asymmetry": 0.0, "Vzz_axis": "along c", "isotope": "63Cu", "quadrupole_coupling_size_MHz": 96.6, "highest_NQR_line_MHz": 48.3}, "H": {"Vzz_1e21_V_per_m2": 3.73, "asymmetry": 0.12, "isotope": "2H", "quadrupole_coupling_size_MHz": 0.258, "highest_NQR_line_MHz": 0.201}, "B": {"Vzz_1e21_V_per_m2": -0.065, "asymmetry": 0.04, "isotope": "11B", "quadrupole_coupling_size_MHz": 0.064, "highest_NQR_line_MHz": 0.032}, "O": {"Vzz_1e21_V_per_m2": -13.6, "asymmetry": 0.6, "isotope": "17O", "quadrupole_coupling_size_MHz": 8.41, "highest_NQR_line_MHz": 2.38}, "Cl": {"Vzz_1e21_V_per_m2": 1.46, "asymmetry": 0.0, "isotope": "35Cl", "quadrupole_coupling_size_MHz": 2.88, "highest_NQR_line_MHz": 1.44}}}, "structure": {"origin_choice": 2, "cell": {"a": 6.151, "c": 5.623}, "sites": [["Cu", "2c", 0.25, 0.25, 0.1257], ["H", "8g", 0.0665, 0.5936, 0.2467], ["B", "2a", 0.25, 0.75, 0], ["O", "8g", 0.0634, 0.8047, 0.8487], ["Cl", "2c", 0.25, 0.25, 0.6442]], "relaxed_in": "r²SCAN+U (U = 3 eV on Cu)", "starting_structure": "a measured one from the Crystallography Open Database"}, "ground_state": {"method": "r²SCAN+U", "program": "dft", "energy_above_hull_meV_per_atom": 1, "magnetic_order": "antiferromagnetic"}, "notes_on_the_results": {"notes": ["By Löwdin's projections, Cu's d orbitals hold 9.22 electrons, and dxy + dx²−y² − (dxz + dyz)/2 − dz² is −0.72, with z along the axis of Vzz. These counts move charge from anions to cations, so they compare only between sites with like neighbours, and to about 0.03 electron. A positive imbalance makes Vzz more positive, but uneven p orbitals, which aren't counted, often outweigh it.", "The remaining notes are on the crystal's structure and ground state.", "The electrons with a U may settle in several states, and this is the lowest that a search found in this cell."]}, "run_times": {"this_property": ["r²SCAN+U single point with electric field gradients (44 atoms, 108 k-points, spin-polarised): 35 s on 16 vCPUs (AMD EPYC).", "r²SCAN+U single point (44 atoms, 108 k-points, spin-polarised): 45 s on 16 vCPUs (AMD EPYC).", "Together these used 21 vCPU-minutes."]}}